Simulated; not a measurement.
{"formula": "C26H22N4O10Zn2", "space_group": "P-1", "property": "effective masses", "method": {"name": "r²SCAN+rVV10 without spin–orbit coupling or phonons, as the bare bands' conductivity masses, averaged over each edge's carriers at 300 K", "program": "The DFT code and BoltzTraP2 26.3.1"}, "notes": ["A carrier's mass is the harmonic mean over directions.", "The distance to the next band is the least at one k-point, among the states within 0.1 eV of the edge.", "A density-of-states mass gives the effective density of states at 300 K, and can lie under the conductivity mass where a band isn't parabolic.", "Values are capped at 50 mₑ. A heavier mass is only rough, and the interpolation's noise can make it far too light.", "Coordinates of k are in the reciprocal axes of the conventional cell.", "The remaining notes are on the crystal's structure and ground state.", "The gap in r²SCAN+rVV10 is typically 20 to 30% too narrow, by our tests."], "caution": "Some of these results are doubtful; see the notes after them.", "values": {"electron_mass_mₑ": 11, "electron_masses_by_direction_mₑ": {"at 4° from [110]": 5.2, "at 12° from the normal to the ab plane": 22, "at 11° from [1−10]": 23}, "electron_mass_within_layers_mₑ": 18, "electron_density_of_states_mass_mₑ": 8.1, "effective_density_of_conduction_states_at_300_K_per_cm3": 5.8e+20, "conduction_bottom_at": "zone-boundary point k = (0.5, −0.5, 0.5)", "distance_to_the_next_conduction_band_eV": 0.01, "hole_mass_mₑ": 11, "hole_masses_by_direction_mₑ": {"at 5° from b": 4.7, "at 11° from a": 23, "normal to the ab plane": "over 50"}, "hole_mass_within_layers_mₑ": 13, "hole_density_of_states_mass_mₑ": 8.1, "effective_density_of_valence_states_at_300_K_per_cm3": 5.8e+20, "valence_top_at": "zone-boundary point k = (0.5, −0.5, 0.5)", "distance_to_the_next_valence_band_eV": 0.22}, "structure": {"cell": {"a": 8.038, "b": 8.299, "c": 10.092, "alpha": 101.07, "beta": 99.79, "gamma": 106.09}, "sites": [["N", "2i", 0.162, 0.2353, 0.4088], ["N", "2i", 0.2879, 0.0518, 0.4744], ["H", "2i", 0.071, 0.9545, 0.734], ["H", "2i", 0.0867, 0.8145, 0.3526], ["H", "2i", 0.0844, 0.8752, 0.9864], ["H", "2i", 0.113, 0.4392, 0.8968], ["H", "2i", 0.1699, 0.0716, 0.1221], ["H", "2i", 0.3007, 0.9306, 0.0958], ["H", "2i", 0.3648, 0.8533, 0.5356], ["H", "2i", 0.4161, 0.3242, 0.5567], ["H", "2i", 0.419, 0.2378, 0.7916], ["H", "2i", 0.4705, 0.2015, 0.2143], ["H", "2i", 0.4794, 0.0638, 0.6464], ["Zn", "2i", 0.1617, 0.467, 0.3902], ["C", "2i", 0.0527, 0.0701, 0.34], ["C", "2i", 0.1301, 0.9543, 0.3798], ["C", "2i", 0.2119, 0.5566, 0.68], ["C", "2i", 0.2029, 0.9821, 0.0449], ["C", "2i", 0.2421, 0.5382, 0.926], ["C", "2i", 0.2619, 0.5169, 0.1712], ["C", "2i", 0.3027, 0.2202, 0.489], ["C", "2i", 0.3129, 0.6138, 0.8276], ["C", "2i", 0.3392, 0.5923, 0.0639], ["C", "2i", 0.4252, 0.9891, 0.5386], ["C", "2i", 0.4276, 0.1993, 0.996], ["C", "2i", 0.4783, 0.7442, 0.8654], ["C", "2i", 0.5036, 0.7216, 0.102], ["O", "2i", 0.0497, 0.462, 0.6504], ["O", "2i", 0.1356, 0.3793, 0.1382], ["O", "2i", 0.2713, 0.0688, 0.9467], ["O", "2i", 0.2919, 0.6007, 0.5885], ["O", "2i", 0.3289, 0.6045, 0.2992]], "relaxed_in": "r²SCAN+rVV10", "starting_structure": "a measured one from the Crystallography Open Database"}, "ground_state": {"method": "r²SCAN+rVV10", "program": "dft", "energy_above_hull_meV_per_atom": 203, "magnetic_order": "none"}, "notes_on_the_results": {"notes": ["Holes, whose edge lies at the zone-boundary point k = (0.5, −0.5, 0.5): 4.66 mₑ at 5° from b, 22.6 at 11° from a and 400 normal to the ab plane, with a harmonic mean of 11.5. Within the layers the mass runs from 6.83 mₑ at 11° from [1−10] to 110 at 12° from c, with a harmonic mean of 12.9, or 12.0 with the heavier counted as 50. Their density-of-states mass, with all bands and valleys, is 8.15 mₑ. At the edge's own wavevector, the next band lies 0.37 eV lower. Among the states within 0.1 eV of the edge, that vertical distance falls to about 0.22 eV."], "on_the_method": {"known_error": "We have no test on bands as narrow as its electrons' and holes', whose masses depend strongly on the functional, and whose real carriers often hop as small polarons."}}, "run_times": {"this_property": ["r²SCAN+rVV10 single point with band energies, 4 runs (64 atoms, 18 k-points): from 20 s (bands at 51 k-points) to 65 s (bands at 320 k-points) on 16 vCPUs (AMD EPYC), summing to 3.4 min.", "BoltzTraP2, band interpolation and Boltzmann transport (64 atoms, 4 bands, 307 irreducible k-points): 2 s on 4 vCPUs (AMD EPYC).", "Together these used 54 vCPU-minutes."]}}